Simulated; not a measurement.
{"formula": "C22H22CoN4O6", "space_group": "P-1", "property": "magnetic ground state among collinear orders", "method": {"name": "r²SCAN+rVV10", "program": "dft", "known_error": "On insulators without a U in our tests, it told rightly whether a magnet has a net moment or is an antiferromagnet in 124 of 135, missed measured ordered moments by 0.4 μB on average, and gave an order to 9 of 22 that really have none. Its competing phases and elements may have used any of our builds. Put on one zero, their energies agreed within 0.13 meV per atom in nine of ten, but about one magnetic run in fifty ended in another state."}, "notes": ["The moments are spins alone, and a site's is that within a sphere whose radius is about 0.4 of its atom's shortest bond.", "A label such as N2 counts that element's sites, in the structure's order.", "Without a U, the gap in r²SCAN+rVV10 of a compound with moments on an open d shell can be several times too narrow."], "caution": "Some of these results are doubtful; see the notes after them.", "values": {"magnetic_order": "ferromagnetic", "kind_of_order_is_decided_in_this_method": false, "net_moment_μB_per_formula_unit": 3.0, "magnetisation_T": 0.065, "site_moments_μB": {"N2": 0.03, "Co": 2.59, "O1": 0.04}, "list_of_orders": [{"order": "spins opposed in all of the Co–Co pairs at 6.61 Å, all at 8.46 Å and none at 9.79 Å", "energy_meV_per_magnetic_atom": -0.1}, {"order": "spins opposed in none of the Co–Co pairs at 6.61 Å, none at 8.46 Å and all at 9.79 Å", "energy_meV_per_magnetic_atom": -0.1}, {"order": "spins opposed in none of the Co–Co pairs at 6.61 Å, all at 8.46 Å and all at 9.79 Å", "energy_meV_per_magnetic_atom": -0.1}, {"order": "spins opposed in all of the Co–Co pairs at 6.61 Å, none at 8.46 Å and none at 9.79 Å", "energy_meV_per_magnetic_atom": 0.0}, {"order": "parallel spins", "energy_meV_per_magnetic_atom": 0}]}, "structure": {"cell": {"a": 6.606, "b": 8.459, "c": 9.787, "alpha": 96.05, "beta": 94.95, "gamma": 93.97}, "sites": [["N", "2i", 0.0124, 0.5373, 0.5663], ["N", "2i", 0.1, 0.7668, 0.9591], ["H", "2i", 0.0121, 0.7574, 0.7517], ["H", "2i", 0.1536, 0.8927, 0.4026], ["H", "2i", 0.195, 0.7547, 0.1638], ["H", "2i", 0.1835, 0.2682, 0.5124], ["H", "2i", 0.1781, 0.2259, 0.6868], ["H", "2i", 0.2995, 0.3514, 0.8828], ["H", "2i", 0.2922, 0.8276, 0.6327], ["H", "2i", 0.3347, -0.0042, 0.8716], ["H", "2i", 0.3305, 0.4873, 0.1213], ["H", "2i", 0.3516, 0.1202, 1.0015], ["H", "2i", 0.3889, 0.336, 0.6385], ["Co", "1a", 0, 0, 0], ["C", "2i", 0.0843, 0.6941, 0.8306], ["C", "2i", 0.1245, 0.4666, 0.6529], ["C", "2i", 0.1535, 0.5439, 0.796], ["C", "2i", 0.188, 0.6923, 0.0608], ["C", "2i", 0.2463, 0.4691, 0.9026], ["C", "2i", 0.263, 0.5445, 0.0364], ["C", "2i", 0.2229, 0.3152, 0.6196], ["C", "2i", 0.3055, 0.9385, 0.4457], ["C", "2i", 0.3418, 0.0708, 0.2305], ["C", "2i", 0.382, 0.9036, 0.5744], ["C", "2i", 0.4231, 0.0349, 0.3704], ["O", "2i", 0.1565, 0.0272, 0.1928], ["O", "2i", 0.2645, 0.0844, 0.9133], ["O", "2i", 0.4625, 0.1396, 0.1581]], "relaxed_in": "r²SCAN+rVV10", "starting_structure": "a measured one from the Crystallography Open Database"}, "ground_state": {"method": "r²SCAN+rVV10", "program": "dft", "energy_above_hull_meV_per_atom": 194}, "notes_on_the_results": {"notes": ["By their coarse meshes of k-points, the list's energies can be several meV off.", "The lowest orders that were compared lie within 1 meV per magnetic atom of each other, so in this method the crystal would order only below about 10 K, if at all, unless other pairs of spins couple more strongly.", "Its volume ends 6% smaller than in the measured structure from which it began. The calculation leaves out thermal and zero-point expansion.", "The magnetic order is undecided, since the lowest states are too close to rank with confidence. One of them has opposed spins and no net moment, and the values are for another.", "No state is clearly lower than this one, of those found from nine collinear starts. The list's distances and energies, per Co, are from rougher runs with fewer k-points, on the structure relaxed from parallel spins. With the full k-points, and relaxed only where that promised a gain, the best other state lies 0.1 meV per Co lower. That is so slight that parallel spins are shown by convention. The gap depends on the order: in r²SCAN+rVV10 and on the same k-points, another state, with opposed spins and no net moment, has a gap that is 0.06 eV wider. The list leaves out further states, from 0.0 up.", "Other spin states of Co were relaxed from the one that is given, of a net 3 μB per Co, with any net moment held. They kept its symmetry, so another distortion could lower them. The state of 1 μB lies 144 meV per Co higher."]}}